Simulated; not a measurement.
{"series": "interstitial O in a stack of Al₂SiO₅ on GaN(0001), by its depth at interface 2, the N face, (000-1), of GaN under Al₂SiO₅", "what_changes": "its depth, and with it the local bonds and strain, and the potential of any built-in field, which in a glass is an accident of this small cell", "about": "These values are gathered from the members' own records, and the series may have further members that aren't given here. A pair of members is compared in the methods that have both. The methods disagree on it if two put it in opposite orders, each by more than any stated margin, and it's otherwise too close to tell if one is within that margin. Signs are counted likewise. A percentage is null where the mean size is within the margin. Agreement between methods doesn't show that they're right.", "quantities": [{"quantity": "the formation energy of charge 0, in eV, with atoms exchanged with their elements", "methods_and_checks": ["Plane-wave PAW DFT, with waves that fade out about a cutoff of 510 eV and end at 561, the one k-point (¼, ¼, ¼) and 0.01 eV of Gaussian smearing. The meta-GGA r²SCAN and the screened hybrid HSE06 each relaxed all the atoms, at a fixed lattice. Each cell is a periodic stack of 200 to 350 atoms or so, and a charge's images are corrected for in a model of layered dielectrics. Each charge has the lowest form that a search found near that site with the charge kept at the defect. Where a level lies outside the stack's gap, one of its charges is only metastable, and may lie several eV over a form that gives its carrier to the bands. A layer's band edges are calculated apart, in the same functional on a k-mesh, and lined up by the potential at its inner atoms. They are the bulk material's, and lack a thin layer's confinement, though a monolayer's are those of the lone sheet. A crystal's have r²SCAN's shift from spin–orbit coupling, which nothing else has, and a glass's lie in the tails of its bands. Against 10 measured levels of dangling bonds at Si and SiC under SiO₂, HSE06 was 0.58 eV off on average (28% of the gap). That failed our check, as it did no better between like cases than predicting no change. On Si its +1/0 levels were on average 0.31 eV too low (28%), and its 0/−1 levels 0.13 eV too high (12%). On the hollow site, which was tried afterwards, its +1/0 level was 0.43 eV too low (13%), and its 0/−1 level 0.92 eV too high (28%). Against 46 measured levels of main-group defects in bulk crystals, placed in the middle of such stacks' channels, HSE06 gave a value for 43, and was 0.13 eV off on average (7% of the gap). That missed our marks, but beat predicting no change between like cases. Against 24 measured levels of transition metals placed likewise, HSE06 was 0.18 eV off on average (13% of the gap). That passed our check. Against 9 measured levels in insulators, which are less surely assigned, HSE06 gave a value for 7, and was 0.54 eV off on average (8% of the insulator's calculated gap), mostly too low. That missed our marks, but beat predicting no change between like cases. Against 36 measured valence offsets at insulators, HSE06 was 0.73 eV off on average (36% of their size), mostly too low. That missed our marks, but beat predicting no change between like cases. HSE06's isotropic hyperfine couplings were a median of 22% from 9 measured ones. That missed our marks, but beat predicting no change between like cases."], "members": [{"member": "4.6 Å into the amorphous Al₂SiO₅ from interface 2, the N face, (000-1), of GaN under Al₂SiO₅ (started beside O216)", "note": "In HSE06 these atoms have left their sites in the clean stack, by up to 2.0 Å: in charge −2, Al222. The energies and levels of such a charge include that rearrangement. In HSE06's charge −2 the added atom has pushed one of the stack's own over 2 Å away. The place given is the added atom's, and the trap may lie several Å from it.", "HSE06": 1.0, "HISS": 0.86, "r²SCAN": 0.89}, {"member": "3.1 Å into the amorphous Al₂SiO₅ from interface 2, the N face, (000-1), of GaN under Al₂SiO₅ (started beside O180)", "note": "In HSE06's charge −1 and −2 the added atom has pushed one of the stack's own over 2 Å away. The place given is the added atom's, and the trap may lie several Å from it.", "HSE06": 0.83, "HISS": 0.74, "r²SCAN": 0.72}, {"member": "1.3 Å into the amorphous Al₂SiO₅ from interface 2, the N face, (000-1), of GaN under Al₂SiO₅ (started beside O273)", "note": "In HSE06 these atoms have left their sites in the clean stack, by up to 1.8 Å: in charge −2, O264. The energies and levels of such a charge include that rearrangement. In HSE06's charge +2 the added atom has displaced one of the stack's own, which leaves O210 as the interstitial. In HSE06's charge +1 and 0 the added atom has pushed one of the stack's own over 2 Å away. The place given is the added atom's, and the trap may lie several Å from it.", "HSE06": -0.2, "HISS": -0.57}, {"member": "0.4 Å into the amorphous Al₂SiO₅ from interface 2, the N face, (000-1), of GaN under Al₂SiO₅ (started beside O186)", "note": "In HSE06 these atoms have left their sites in the clean stack, by up to 1.6 Å: in charge −1 and −2, Al253. The energies and levels of such a charge include that rearrangement. In HSE06's charge −1 and −2 the stack has rebonded well beyond the defect, and an atom over 5 Å away has moved by over 1 Å. Its energy and levels include that rearrangement. In HSE06's charge 0 and −1 one of the stack's own H atoms has left its bond (N2–H166), which makes another defect. Its energy and levels include that reaction. In HSE06's charge −1 the added atom has pushed one of the stack's own over 2 Å away. The place given is the added atom's, and the trap may lie several Å from it.", "HSE06": 0.28, "r²SCAN": 0.17}, {"member": "0.0 Å into the amorphous Al₂SiO₅ from interface 2, the N face, (000-1), of GaN under Al₂SiO₅ (started beside N4)", "note": "In HSE06 these atoms have left their sites in the clean stack, by up to 2.8 Å: in charge +2, N9. The energies and levels of such a charge include that rearrangement. In HSE06's charge +2 the added atom has displaced one of the stack's own, which leaves O242 as the interstitial. ", "HSE06": -0.2, "HISS": -0.57}, {"member": "1.3 Å into the GaN from interface 2, the N face, (000-1), of GaN under Al₂SiO₅ (started beside N37)", "note": "In HSE06 these atoms have left their sites in the clean stack, by up to 2.9 Å: in charge +2, N37; in charge −1 and −2, N4. The energies and levels of such a charge include that rearrangement. In HSE06's charge +2 the added atom has pushed one of the stack's own over 2 Å away. The place given is the added atom's, and the trap may lie several Å from it.", "HISS": 0.4}, {"member": "5.4 Å into the GaN from interface 2, the N face, (000-1), of GaN under Al₂SiO₅ (started beside N68)", "note": "In HSE06 these atoms have left their sites in the clean stack, by up to 2.6 Å: in charge +2 and +1, N63. The energies and levels of such a charge include that rearrangement. In HSE06's charge +2 and +1 the added atom has pushed one of the stack's own over 2 Å away. The place given is the added atom's, and the trap may lie several Å from it."}]}, {"quantity": "the formation energy of charge +1, in eV, with atoms exchanged with their elements and the Fermi level at the valence edge of GaN", "methods_and_checks": ["Plane-wave PAW DFT, with waves that fade out about a cutoff of 510 eV and end at 561, the one k-point (¼, ¼, ¼) and 0.01 eV of Gaussian smearing. The meta-GGA r²SCAN and the screened hybrid HSE06 each relaxed all the atoms, at a fixed lattice. Each cell is a periodic stack of 200 to 350 atoms or so, and a charge's images are corrected for in a model of layered dielectrics. Each charge has the lowest form that a search found near that site with the charge kept at the defect. Where a level lies outside the stack's gap, one of its charges is only metastable, and may lie several eV over a form that gives its carrier to the bands. A layer's band edges are calculated apart, in the same functional on a k-mesh, and lined up by the potential at its inner atoms. They are the bulk material's, and lack a thin layer's confinement, though a monolayer's are those of the lone sheet. A crystal's have r²SCAN's shift from spin–orbit coupling, which nothing else has, and a glass's lie in the tails of its bands. Against 10 measured levels of dangling bonds at Si and SiC under SiO₂, HSE06 was 0.58 eV off on average (28% of the gap). That failed our check, as it did no better between like cases than predicting no change. On Si its +1/0 levels were on average 0.31 eV too low (28%), and its 0/−1 levels 0.13 eV too high (12%). On the hollow site, which was tried afterwards, its +1/0 level was 0.43 eV too low (13%), and its 0/−1 level 0.92 eV too high (28%). Against 46 measured levels of main-group defects in bulk crystals, placed in the middle of such stacks' channels, HSE06 gave a value for 43, and was 0.13 eV off on average (7% of the gap). That missed our marks, but beat predicting no change between like cases. Against 24 measured levels of transition metals placed likewise, HSE06 was 0.18 eV off on average (13% of the gap). That passed our check. Against 9 measured levels in insulators, which are less surely assigned, HSE06 gave a value for 7, and was 0.54 eV off on average (8% of the insulator's calculated gap), mostly too low. That missed our marks, but beat predicting no change between like cases. Against 36 measured valence offsets at insulators, HSE06 was 0.73 eV off on average (36% of their size), mostly too low. That missed our marks, but beat predicting no change between like cases. HSE06's isotropic hyperfine couplings were a median of 22% from 9 measured ones. That missed our marks, but beat predicting no change between like cases."], "members": [{"member": "3.8 Å into the amorphous Al₂SiO₅ from interface 2, the N face, (000-1), of GaN under Al₂SiO₅ (started beside O180)", "note": "In HSE06's charge −1 and −2 the added atom has pushed one of the stack's own over 2 Å away. The place given is the added atom's, and the trap may lie several Å from it.", "HISS": 0.08, "r²SCAN": 1.08}, {"member": "1.4 Å into the amorphous Al₂SiO₅ from interface 2, the N face, (000-1), of GaN under Al₂SiO₅ (started beside O273)", "note": "In HSE06 these atoms have left their sites in the clean stack, by up to 1.8 Å: in charge −2, O264. The energies and levels of such a charge include that rearrangement. In HSE06's charge +2 the added atom has displaced one of the stack's own, which leaves O210 as the interstitial. In HSE06's charge +1 and 0 the added atom has pushed one of the stack's own over 2 Å away. The place given is the added atom's, and the trap may lie several Å from it.", "HSE06": -0.37, "HISS": -0.93, "r²SCAN": -0.07}, {"member": "1.2 Å into the GaN from interface 2, the N face, (000-1), of GaN under Al₂SiO₅ (started beside N4)", "note": "In HSE06 these atoms have left their sites in the clean stack, by up to 2.8 Å: in charge +2, N9. The energies and levels of such a charge include that rearrangement. In HSE06's charge +2 the added atom has displaced one of the stack's own, which leaves O242 as the interstitial. ", "HISS": -1.1, "r²SCAN": -0.01}, {"member": "1.2 Å into the GaN from interface 2, the N face, (000-1), of GaN under Al₂SiO₅ (started beside N37)", "note": "In HSE06 these atoms have left their sites in the clean stack, by up to 2.9 Å: in charge +2, N37; in charge −1 and −2, N4. The energies and levels of such a charge include that rearrangement. In HSE06's charge +2 the added atom has pushed one of the stack's own over 2 Å away. The place given is the added atom's, and the trap may lie several Å from it.", "HISS": -1.1, "r²SCAN": -0.02}, {"member": "6.0 Å into the GaN from interface 2, the N face, (000-1), of GaN under Al₂SiO₅ (started beside N68)", "note": "In HSE06 these atoms have left their sites in the clean stack, by up to 2.6 Å: in charge +2 and +1, N63. The energies and levels of such a charge include that rearrangement. In HSE06's charge +2 and +1 the added atom has pushed one of the stack's own over 2 Å away. The place given is the added atom's, and the trap may lie several Å from it.", "HSE06": 0.24, "r²SCAN": 0.61}]}, {"quantity": "the level 0/−1, in eV over the valence edge of GaN", "methods_and_checks": ["Plane-wave PAW DFT, with waves that fade out about a cutoff of 510 eV and end at 561, the one k-point (¼, ¼, ¼) and 0.01 eV of Gaussian smearing. The meta-GGA r²SCAN and the screened hybrid HSE06 each relaxed all the atoms, at a fixed lattice. Each cell is a periodic stack of 200 to 350 atoms or so, and a charge's images are corrected for in a model of layered dielectrics. Each charge has the lowest form that a search found near that site with the charge kept at the defect. Where a level lies outside the stack's gap, one of its charges is only metastable, and may lie several eV over a form that gives its carrier to the bands. A layer's band edges are calculated apart, in the same functional on a k-mesh, and lined up by the potential at its inner atoms. They are the bulk material's, and lack a thin layer's confinement, though a monolayer's are those of the lone sheet. A crystal's have r²SCAN's shift from spin–orbit coupling, which nothing else has, and a glass's lie in the tails of its bands. Against 10 measured levels of dangling bonds at Si and SiC under SiO₂, HSE06 was 0.58 eV off on average (28% of the gap). That failed our check, as it did no better between like cases than predicting no change. On Si its +1/0 levels were on average 0.31 eV too low (28%), and its 0/−1 levels 0.13 eV too high (12%). On the hollow site, which was tried afterwards, its +1/0 level was 0.43 eV too low (13%), and its 0/−1 level 0.92 eV too high (28%). Against 46 measured levels of main-group defects in bulk crystals, placed in the middle of such stacks' channels, HSE06 gave a value for 43, and was 0.13 eV off on average (7% of the gap). That missed our marks, but beat predicting no change between like cases. Against 24 measured levels of transition metals placed likewise, HSE06 was 0.18 eV off on average (13% of the gap). That passed our check. Against 9 measured levels in insulators, which are less surely assigned, HSE06 gave a value for 7, and was 0.54 eV off on average (8% of the insulator's calculated gap), mostly too low. That missed our marks, but beat predicting no change between like cases. Against 36 measured valence offsets at insulators, HSE06 was 0.73 eV off on average (36% of their size), mostly too low. That missed our marks, but beat predicting no change between like cases. HSE06's isotropic hyperfine couplings were a median of 22% from 9 measured ones. That missed our marks, but beat predicting no change between like cases."], "members": [{"member": "in charge 0, 4.6 Å into the amorphous Al₂SiO₅ from interface 2, the N face, (000-1), of GaN under Al₂SiO₅; in charge −1, 2.6 Å into the amorphous Al₂SiO₅ from interface 2, the N face, (000-1), of GaN under Al₂SiO₅ (started beside O216)", "note": "In HSE06 these two charges are never the lowest together. In HSE06 these atoms have left their sites in the clean stack, by up to 2.0 Å: in charge −2, Al222. The energies and levels of such a charge include that rearrangement. In HSE06's charge −2 the added atom has pushed one of the stack's own over 2 Å away. The place given is the added atom's, and the trap may lie several Å from it.", "HSE06": 1.52, "HISS": 1.9, "TASK": 0.5}, {"member": "in charge 0, 3.1 Å into the amorphous Al₂SiO₅ from interface 2, the N face, (000-1), of GaN under Al₂SiO₅; in charge −1, 3.4 Å into the amorphous Al₂SiO₅ from interface 2, the N face, (000-1), of GaN under Al₂SiO₅ (started beside O180)", "note": "In HSE06 these two charges are never the lowest together. In HSE06's charge −1 and −2 the added atom has pushed one of the stack's own over 2 Å away. The place given is the added atom's, and the trap may lie several Å from it.", "HSE06": 2.12, "HISS": 2.42, "TASK": 1.26}, {"member": "in charge 0, 1.3 Å into the amorphous Al₂SiO₅ from interface 2, the N face, (000-1), of GaN under Al₂SiO₅; in charge −1, 2.8 Å into the amorphous Al₂SiO₅ from interface 2, the N face, (000-1), of GaN under Al₂SiO₅ (started beside O273)", "note": "In HSE06 these two charges are never the lowest together. In HSE06 these atoms have left their sites in the clean stack, by up to 1.8 Å: in charge −2, O264. The energies and levels of such a charge include that rearrangement. In HSE06's charge +2 the added atom has displaced one of the stack's own, which leaves O210 as the interstitial. In HSE06's charge +1 and 0 the added atom has pushed one of the stack's own over 2 Å away. The place given is the added atom's, and the trap may lie several Å from it.", "HSE06": 2.75, "HISS": 3.25, "TASK": 2.0, "r²SCAN": 1.96}, {"member": "in charge 0, 0.4 Å into the amorphous Al₂SiO₅ from interface 2, the N face, (000-1), of GaN under Al₂SiO₅; in charge −1, 1.4 Å into the amorphous Al₂SiO₅ from interface 2, the N face, (000-1), of GaN under Al₂SiO₅ (started beside O186)", "note": "In HSE06 these two charges are never the lowest together. In HSE06 these atoms have left their sites in the clean stack, by up to 1.6 Å: in charge −1 and −2, Al253. The energies and levels of such a charge include that rearrangement. In HSE06's charge −1 and −2 the stack has rebonded well beyond the defect, and an atom over 5 Å away has moved by over 1 Å. Its energy and levels include that rearrangement. In HSE06's charge 0 and −1 one of the stack's own H atoms has left its bond (N2–H166), which makes another defect. Its energy and levels include that reaction. In HSE06's charge −1 the added atom has pushed one of the stack's own over 2 Å away. The place given is the added atom's, and the trap may lie several Å from it.", "HSE06": 0.82, "HISS": 0.89, "TASK": 0.04, "r²SCAN": 0.02}, {"member": "in charge 0, 0.0 Å into the amorphous Al₂SiO₅ from interface 2, the N face, (000-1), of GaN under Al₂SiO₅; in charge −1, 0.3 Å into the amorphous Al₂SiO₅ from interface 2, the N face, (000-1), of GaN under Al₂SiO₅ (started beside N4)", "note": "In HSE06 these two charges are never the lowest together. In HSE06 these atoms have left their sites in the clean stack, by up to 2.8 Å: in charge +2, N9. The energies and levels of such a charge include that rearrangement. In HSE06's charge +2 the added atom has displaced one of the stack's own, which leaves O242 as the interstitial. ", "HSE06": 2.95, "HISS": 3.33, "TASK": 2.21, "r²SCAN": 2.14}, {"member": "in charge 0, 1.3 Å into the GaN from interface 2, the N face, (000-1), of GaN under Al₂SiO₅; in charge −1, 1.7 Å into the GaN from interface 2, the N face, (000-1), of GaN under Al₂SiO₅ (started beside N37)", "note": "In HSE06 these two charges are never the lowest together. In HSE06 these atoms have left their sites in the clean stack, by up to 2.9 Å: in charge +2, N37; in charge −1 and −2, N4. The energies and levels of such a charge include that rearrangement. In HSE06's charge +2 the added atom has pushed one of the stack's own over 2 Å away. The place given is the added atom's, and the trap may lie several Å from it.", "HSE06": 2.79, "HISS": 3.15, "TASK": 2.34, "r²SCAN": 2.04}, {"member": "in charge 0, 5.4 Å into the GaN from interface 2, the N face, (000-1), of GaN under Al₂SiO₅; in charge −1, 5.3 Å into the GaN from interface 2, the N face, (000-1), of GaN under Al₂SiO₅ (started beside N68)", "note": "In HSE06 these two charges are never the lowest together. In HSE06 these atoms have left their sites in the clean stack, by up to 2.6 Å: in charge +2 and +1, N63. The energies and levels of such a charge include that rearrangement. In HSE06's charge +2 and +1 the added atom has pushed one of the stack's own over 2 Å away. The place given is the added atom's, and the trap may lie several Å from it.", "HSE06": 3.59, "HISS": 4.15, "TASK": 2.9, "r²SCAN": 2.75}]}, {"quantity": "the formation energy of charge −2, in eV, with atoms exchanged with their elements and the Fermi level at the valence edge of GaN", "methods_and_checks": ["Plane-wave PAW DFT, with waves that fade out about a cutoff of 510 eV and end at 561, the one k-point (¼, ¼, ¼) and 0.01 eV of Gaussian smearing. The meta-GGA r²SCAN and the screened hybrid HSE06 each relaxed all the atoms, at a fixed lattice. Each cell is a periodic stack of 200 to 350 atoms or so, and a charge's images are corrected for in a model of layered dielectrics. Each charge has the lowest form that a search found near that site with the charge kept at the defect. Where a level lies outside the stack's gap, one of its charges is only metastable, and may lie several eV over a form that gives its carrier to the bands. A layer's band edges are calculated apart, in the same functional on a k-mesh, and lined up by the potential at its inner atoms. They are the bulk material's, and lack a thin layer's confinement, though a monolayer's are those of the lone sheet. A crystal's have r²SCAN's shift from spin–orbit coupling, which nothing else has, and a glass's lie in the tails of its bands. Against 10 measured levels of dangling bonds at Si and SiC under SiO₂, HSE06 was 0.58 eV off on average (28% of the gap). That failed our check, as it did no better between like cases than predicting no change. On Si its +1/0 levels were on average 0.31 eV too low (28%), and its 0/−1 levels 0.13 eV too high (12%). On the hollow site, which was tried afterwards, its +1/0 level was 0.43 eV too low (13%), and its 0/−1 level 0.92 eV too high (28%). Against 46 measured levels of main-group defects in bulk crystals, placed in the middle of such stacks' channels, HSE06 gave a value for 43, and was 0.13 eV off on average (7% of the gap). That missed our marks, but beat predicting no change between like cases. Against 24 measured levels of transition metals placed likewise, HSE06 was 0.18 eV off on average (13% of the gap). That passed our check. Against 9 measured levels in insulators, which are less surely assigned, HSE06 gave a value for 7, and was 0.54 eV off on average (8% of the insulator's calculated gap), mostly too low. That missed our marks, but beat predicting no change between like cases. Against 36 measured valence offsets at insulators, HSE06 was 0.73 eV off on average (36% of their size), mostly too low. That missed our marks, but beat predicting no change between like cases. HSE06's isotropic hyperfine couplings were a median of 22% from 9 measured ones. That missed our marks, but beat predicting no change between like cases."], "members": [{"member": "3.5 Å into the amorphous Al₂SiO₅ from interface 2, the N face, (000-1), of GaN under Al₂SiO₅ (started beside O180)", "note": "In HSE06's charge −1 and −2 the added atom has pushed one of the stack's own over 2 Å away. The place given is the added atom's, and the trap may lie several Å from it.", "HSE06": 4.63, "HISS": 5.31, "r²SCAN": 3.08}, {"member": "3.0 Å into the amorphous Al₂SiO₅ from interface 2, the N face, (000-1), of GaN under Al₂SiO₅ (started beside O273)", "note": "In HSE06 these atoms have left their sites in the clean stack, by up to 1.8 Å: in charge −2, O264. The energies and levels of such a charge include that rearrangement. In HSE06's charge +2 the added atom has displaced one of the stack's own, which leaves O210 as the interstitial. In HSE06's charge +1 and 0 the added atom has pushed one of the stack's own over 2 Å away. The place given is the added atom's, and the trap may lie several Å from it."}, {"member": "2.3 Å into the amorphous Al₂SiO₅ from interface 2, the N face, (000-1), of GaN under Al₂SiO₅ (started beside O216)", "note": "In HSE06 these atoms have left their sites in the clean stack, by up to 2.0 Å: in charge −2, Al222. The energies and levels of such a charge include that rearrangement. In HSE06's charge −2 the added atom has pushed one of the stack's own over 2 Å away. The place given is the added atom's, and the trap may lie several Å from it."}, {"member": "1.2 Å into the amorphous Al₂SiO₅ from interface 2, the N face, (000-1), of GaN under Al₂SiO₅ (started beside O186)", "note": "In HSE06 these atoms have left their sites in the clean stack, by up to 1.6 Å: in charge −1 and −2, Al253. The energies and levels of such a charge include that rearrangement. In HSE06's charge −1 and −2 the stack has rebonded well beyond the defect, and an atom over 5 Å away has moved by over 1 Å. Its energy and levels include that rearrangement. In HSE06's charge 0 and −1 one of the stack's own H atoms has left its bond (N2–H166), which makes another defect. Its energy and levels include that reaction. In HSE06's charge −1 the added atom has pushed one of the stack's own over 2 Å away. The place given is the added atom's, and the trap may lie several Å from it.", "HSE06": 1.64, "HISS": 2.1, "r²SCAN": 0.23}, {"member": "0.4 Å into the amorphous Al₂SiO₅ from interface 2, the N face, (000-1), of GaN under Al₂SiO₅ (started beside N4)", "note": "In HSE06 these atoms have left their sites in the clean stack, by up to 2.8 Å: in charge +2, N9. The energies and levels of such a charge include that rearrangement. In HSE06's charge +2 the added atom has displaced one of the stack's own, which leaves O242 as the interstitial. ", "HSE06": 5.02, "HISS": 5.4, "r²SCAN": 3.64}, {"member": "1.7 Å into the GaN from interface 2, the N face, (000-1), of GaN under Al₂SiO₅ (started beside N37)", "note": "In HSE06 these atoms have left their sites in the clean stack, by up to 2.9 Å: in charge +2, N37; in charge −1 and −2, N4. The energies and levels of such a charge include that rearrangement. In HSE06's charge +2 the added atom has pushed one of the stack's own over 2 Å away. The place given is the added atom's, and the trap may lie several Å from it."}, {"member": "5.0 Å into the GaN from interface 2, the N face, (000-1), of GaN under Al₂SiO₅ (started beside N68)", "note": "In HSE06 these atoms have left their sites in the clean stack, by up to 2.6 Å: in charge +2 and +1, N63. The energies and levels of such a charge include that rearrangement. In HSE06's charge +2 and +1 the added atom has pushed one of the stack's own over 2 Å away. The place given is the added atom's, and the trap may lie several Å from it.", "HSE06": 7.56, "HISS": 8.42, "r²SCAN": 6.08}]}, {"quantity": "the level +1/0, in eV over the valence edge of GaN", "methods_and_checks": ["Plane-wave PAW DFT, with waves that fade out about a cutoff of 510 eV and end at 561, the one k-point (¼, ¼, ¼) and 0.01 eV of Gaussian smearing. The meta-GGA r²SCAN and the screened hybrid HSE06 each relaxed all the atoms, at a fixed lattice. Each cell is a periodic stack of 200 to 350 atoms or so, and a charge's images are corrected for in a model of layered dielectrics. Each charge has the lowest form that a search found near that site with the charge kept at the defect. Where a level lies outside the stack's gap, one of its charges is only metastable, and may lie several eV over a form that gives its carrier to the bands. A layer's band edges are calculated apart, in the same functional on a k-mesh, and lined up by the potential at its inner atoms. They are the bulk material's, and lack a thin layer's confinement, though a monolayer's are those of the lone sheet. A crystal's have r²SCAN's shift from spin–orbit coupling, which nothing else has, and a glass's lie in the tails of its bands. Against 10 measured levels of dangling bonds at Si and SiC under SiO₂, HSE06 was 0.58 eV off on average (28% of the gap). That failed our check, as it did no better between like cases than predicting no change. On Si its +1/0 levels were on average 0.31 eV too low (28%), and its 0/−1 levels 0.13 eV too high (12%). On the hollow site, which was tried afterwards, its +1/0 level was 0.43 eV too low (13%), and its 0/−1 level 0.92 eV too high (28%). Against 46 measured levels of main-group defects in bulk crystals, placed in the middle of such stacks' channels, HSE06 gave a value for 43, and was 0.13 eV off on average (7% of the gap). That missed our marks, but beat predicting no change between like cases. Against 24 measured levels of transition metals placed likewise, HSE06 was 0.18 eV off on average (13% of the gap). That passed our check. Against 9 measured levels in insulators, which are less surely assigned, HSE06 gave a value for 7, and was 0.54 eV off on average (8% of the insulator's calculated gap), mostly too low. That missed our marks, but beat predicting no change between like cases. Against 36 measured valence offsets at insulators, HSE06 was 0.73 eV off on average (36% of their size), mostly too low. That missed our marks, but beat predicting no change between like cases. HSE06's isotropic hyperfine couplings were a median of 22% from 9 measured ones. That missed our marks, but beat predicting no change between like cases."], "members": [{"member": "in charge +1, 3.8 Å into the amorphous Al₂SiO₅ from interface 2, the N face, (000-1), of GaN under Al₂SiO₅; in charge 0, 3.1 Å into the amorphous Al₂SiO₅ from interface 2, the N face, (000-1), of GaN under Al₂SiO₅ (started beside O180)", "note": "In HSE06's charge −1 and −2 the added atom has pushed one of the stack's own over 2 Å away. The place given is the added atom's, and the trap may lie several Å from it.", "TASK": -0.45, "r²SCAN": -0.36}, {"member": "in charge +1, 1.4 Å into the amorphous Al₂SiO₅ from interface 2, the N face, (000-1), of GaN under Al₂SiO₅; in charge 0, 1.3 Å into the amorphous Al₂SiO₅ from interface 2, the N face, (000-1), of GaN under Al₂SiO₅ (started beside O273)", "note": "In HSE06 these atoms have left their sites in the clean stack, by up to 1.8 Å: in charge −2, O264. The energies and levels of such a charge include that rearrangement. In HSE06's charge +2 the added atom has displaced one of the stack's own, which leaves O210 as the interstitial. In HSE06's charge +1 and 0 the added atom has pushed one of the stack's own over 2 Å away. The place given is the added atom's, and the trap may lie several Å from it.", "HSE06": 0.17, "HISS": 0.36, "TASK": -0.35, "r²SCAN": -0.24}, {"member": "in charge +1, 1.2 Å into the GaN from interface 2, the N face, (000-1), of GaN under Al₂SiO₅; in charge 0, 0.0 Å into the amorphous Al₂SiO₅ from interface 2, the N face, (000-1), of GaN under Al₂SiO₅ (started beside N4)", "note": "In HSE06 these two charges are never the lowest together. In HSE06 these atoms have left their sites in the clean stack, by up to 2.8 Å: in charge +2, N9. The energies and levels of such a charge include that rearrangement. In HSE06's charge +2 the added atom has displaced one of the stack's own, which leaves O242 as the interstitial. ", "HSE06": 0.22, "HISS": 0.53, "TASK": -0.32, "r²SCAN": -0.3}, {"member": "in charge +1, 1.2 Å into the GaN from interface 2, the N face, (000-1), of GaN under Al₂SiO₅; in charge 0, 1.3 Å into the GaN from interface 2, the N face, (000-1), of GaN under Al₂SiO₅ (started beside N37)", "note": "In HSE06 these two charges are never the lowest together. In HSE06 these atoms have left their sites in the clean stack, by up to 2.9 Å: in charge +2, N37; in charge −1 and −2, N4. The energies and levels of such a charge include that rearrangement. In HSE06's charge +2 the added atom has pushed one of the stack's own over 2 Å away. The place given is the added atom's, and the trap may lie several Å from it."}, {"member": "in charge +1, 6.0 Å into the GaN from interface 2, the N face, (000-1), of GaN under Al₂SiO₅; in charge 0, 5.4 Å into the GaN from interface 2, the N face, (000-1), of GaN under Al₂SiO₅ (started beside N68)", "note": "In HSE06 these atoms have left their sites in the clean stack, by up to 2.6 Å: in charge +2 and +1, N63. The energies and levels of such a charge include that rearrangement. In HSE06's charge +2 and +1 the added atom has pushed one of the stack's own over 2 Å away. The place given is the added atom's, and the trap may lie several Å from it.", "HSE06": 1.59, "HISS": 2.03, "TASK": 1.17, "r²SCAN": 1.08}]}, {"quantity": "the level −1/−2, in eV over the valence edge of GaN", "methods_and_checks": ["Plane-wave PAW DFT, with waves that fade out about a cutoff of 510 eV and end at 561, the one k-point (¼, ¼, ¼) and 0.01 eV of Gaussian smearing. The meta-GGA r²SCAN and the screened hybrid HSE06 each relaxed all the atoms, at a fixed lattice. Each cell is a periodic stack of 200 to 350 atoms or so, and a charge's images are corrected for in a model of layered dielectrics. Each charge has the lowest form that a search found near that site with the charge kept at the defect. Where a level lies outside the stack's gap, one of its charges is only metastable, and may lie several eV over a form that gives its carrier to the bands. A layer's band edges are calculated apart, in the same functional on a k-mesh, and lined up by the potential at its inner atoms. They are the bulk material's, and lack a thin layer's confinement, though a monolayer's are those of the lone sheet. A crystal's have r²SCAN's shift from spin–orbit coupling, which nothing else has, and a glass's lie in the tails of its bands. Against 10 measured levels of dangling bonds at Si and SiC under SiO₂, HSE06 was 0.58 eV off on average (28% of the gap). That failed our check, as it did no better between like cases than predicting no change. On Si its +1/0 levels were on average 0.31 eV too low (28%), and its 0/−1 levels 0.13 eV too high (12%). On the hollow site, which was tried afterwards, its +1/0 level was 0.43 eV too low (13%), and its 0/−1 level 0.92 eV too high (28%). Against 46 measured levels of main-group defects in bulk crystals, placed in the middle of such stacks' channels, HSE06 gave a value for 43, and was 0.13 eV off on average (7% of the gap). That missed our marks, but beat predicting no change between like cases. Against 24 measured levels of transition metals placed likewise, HSE06 was 0.18 eV off on average (13% of the gap). That passed our check. Against 9 measured levels in insulators, which are less surely assigned, HSE06 gave a value for 7, and was 0.54 eV off on average (8% of the insulator's calculated gap), mostly too low. That missed our marks, but beat predicting no change between like cases. Against 36 measured valence offsets at insulators, HSE06 was 0.73 eV off on average (36% of their size), mostly too low. That missed our marks, but beat predicting no change between like cases. HSE06's isotropic hyperfine couplings were a median of 22% from 9 measured ones. That missed our marks, but beat predicting no change between like cases."], "members": [{"member": "in charge −1, 3.4 Å into the amorphous Al₂SiO₅ from interface 2, the N face, (000-1), of GaN under Al₂SiO₅; in charge −2, 3.5 Å into the amorphous Al₂SiO₅ from interface 2, the N face, (000-1), of GaN under Al₂SiO₅ (started beside O180)", "note": "In HSE06 these two charges are never the lowest together. In HSE06's charge −1 and −2 the added atom has pushed one of the stack's own over 2 Å away. The place given is the added atom's, and the trap may lie several Å from it.", "HISS": 2.16, "TASK": 0.81, "r²SCAN": 0.99}, {"member": "in charge −1, 2.8 Å into the amorphous Al₂SiO₅ from interface 2, the N face, (000-1), of GaN under Al₂SiO₅; in charge −2, 3.0 Å into the amorphous Al₂SiO₅ from interface 2, the N face, (000-1), of GaN under Al₂SiO₅ (started beside O273)", "note": "In HSE06 these two charges are never the lowest together. In HSE06 these atoms have left their sites in the clean stack, by up to 1.8 Å: in charge −2, O264. The energies and levels of such a charge include that rearrangement. In HSE06's charge +2 the added atom has displaced one of the stack's own, which leaves O210 as the interstitial. In HSE06's charge +1 and 0 the added atom has pushed one of the stack's own over 2 Å away. The place given is the added atom's, and the trap may lie several Å from it."}, {"member": "in charge −1, 2.6 Å into the amorphous Al₂SiO₅ from interface 2, the N face, (000-1), of GaN under Al₂SiO₅; in charge −2, 2.3 Å into the amorphous Al₂SiO₅ from interface 2, the N face, (000-1), of GaN under Al₂SiO₅ (started beside O216)", "note": "In HSE06 these two charges are never the lowest together. In HSE06 these atoms have left their sites in the clean stack, by up to 2.0 Å: in charge −2, Al222. The energies and levels of such a charge include that rearrangement. In HSE06's charge −2 the added atom has pushed one of the stack's own over 2 Å away. The place given is the added atom's, and the trap may lie several Å from it."}, {"member": "in charge −1, 1.4 Å into the amorphous Al₂SiO₅ from interface 2, the N face, (000-1), of GaN under Al₂SiO₅; in charge −2, 1.2 Å into the amorphous Al₂SiO₅ from interface 2, the N face, (000-1), of GaN under Al₂SiO₅ (started beside O186)", "note": "In HSE06 these two charges are never the lowest together. In HSE06 these atoms have left their sites in the clean stack, by up to 1.6 Å: in charge −1 and −2, Al253. The energies and levels of such a charge include that rearrangement. In HSE06's charge −1 and −2 the stack has rebonded well beyond the defect, and an atom over 5 Å away has moved by over 1 Å. Its energy and levels include that rearrangement. In HSE06's charge 0 and −1 one of the stack's own H atoms has left its bond (N2–H166), which makes another defect. Its energy and levels include that reaction. In HSE06's charge −1 the added atom has pushed one of the stack's own over 2 Å away. The place given is the added atom's, and the trap may lie several Å from it.", "HSE06": 0.53, "HISS": 0.93, "TASK": 0.07, "r²SCAN": 0.04}, {"member": "in charge −1, 0.3 Å into the amorphous Al₂SiO₅ from interface 2, the N face, (000-1), of GaN under Al₂SiO₅; in charge −2, 0.4 Å into the amorphous Al₂SiO₅ from interface 2, the N face, (000-1), of GaN under Al₂SiO₅ (started beside N4)", "note": "In HSE06 these two charges are never the lowest together. In HSE06 these atoms have left their sites in the clean stack, by up to 2.8 Å: in charge +2, N9. The energies and levels of such a charge include that rearrangement. In HSE06's charge +2 the added atom has displaced one of the stack's own, which leaves O242 as the interstitial. ", "HISS": 2.64, "r²SCAN": 1.81}, {"member": "in charge −1, 1.7 Å into the GaN from interface 2, the N face, (000-1), of GaN under Al₂SiO₅; in charge −2, 1.7 Å into the GaN from interface 2, the N face, (000-1), of GaN under Al₂SiO₅ (started beside N37)", "note": "In HSE06 these two charges are never the lowest together. In HSE06 these atoms have left their sites in the clean stack, by up to 2.9 Å: in charge +2, N37; in charge −1 and −2, N4. The energies and levels of such a charge include that rearrangement. In HSE06's charge +2 the added atom has pushed one of the stack's own over 2 Å away. The place given is the added atom's, and the trap may lie several Å from it.", "HSE06": 2.4, "HISS": 2.88, "r²SCAN": 1.88}, {"member": "in charge −1, 5.3 Å into the GaN from interface 2, the N face, (000-1), of GaN under Al₂SiO₅; in charge −2, 5.0 Å into the GaN from interface 2, the N face, (000-1), of GaN under Al₂SiO₅ (started beside N68)", "note": "In HSE06 these two charges are never the lowest together. In HSE06 these atoms have left their sites in the clean stack, by up to 2.6 Å: in charge +2 and +1, N63. The energies and levels of such a charge include that rearrangement. In HSE06's charge +2 and +1 the added atom has pushed one of the stack's own over 2 Å away. The place given is the added atom's, and the trap may lie several Å from it.", "HSE06": 2.14, "HISS": 2.54, "TASK": 1.68, "r²SCAN": 1.64}]}, {"quantity": "the level 0/−2, in eV over the valence edge of GaN", "methods_and_checks": ["Plane-wave PAW DFT, with waves that fade out about a cutoff of 510 eV and end at 561, the one k-point (¼, ¼, ¼) and 0.01 eV of Gaussian smearing. The meta-GGA r²SCAN and the screened hybrid HSE06 each relaxed all the atoms, at a fixed lattice. Each cell is a periodic stack of 200 to 350 atoms or so, and a charge's images are corrected for in a model of layered dielectrics. Each charge has the lowest form that a search found near that site with the charge kept at the defect. Where a level lies outside the stack's gap, one of its charges is only metastable, and may lie several eV over a form that gives its carrier to the bands. A layer's band edges are calculated apart, in the same functional on a k-mesh, and lined up by the potential at its inner atoms. They are the bulk material's, and lack a thin layer's confinement, though a monolayer's are those of the lone sheet. A crystal's have r²SCAN's shift from spin–orbit coupling, which nothing else has, and a glass's lie in the tails of its bands. Against 10 measured levels of dangling bonds at Si and SiC under SiO₂, HSE06 was 0.58 eV off on average (28% of the gap). That failed our check, as it did no better between like cases than predicting no change. On Si its +1/0 levels were on average 0.31 eV too low (28%), and its 0/−1 levels 0.13 eV too high (12%). On the hollow site, which was tried afterwards, its +1/0 level was 0.43 eV too low (13%), and its 0/−1 level 0.92 eV too high (28%). Against 46 measured levels of main-group defects in bulk crystals, placed in the middle of such stacks' channels, HSE06 gave a value for 43, and was 0.13 eV off on average (7% of the gap). That missed our marks, but beat predicting no change between like cases. Against 24 measured levels of transition metals placed likewise, HSE06 was 0.18 eV off on average (13% of the gap). That passed our check. Against 9 measured levels in insulators, which are less surely assigned, HSE06 gave a value for 7, and was 0.54 eV off on average (8% of the insulator's calculated gap), mostly too low. That missed our marks, but beat predicting no change between like cases. Against 36 measured valence offsets at insulators, HSE06 was 0.73 eV off on average (36% of their size), mostly too low. That missed our marks, but beat predicting no change between like cases. HSE06's isotropic hyperfine couplings were a median of 22% from 9 measured ones. That missed our marks, but beat predicting no change between like cases."], "members": [{"member": "in charge 0, 4.6 Å into the amorphous Al₂SiO₅ from interface 2, the N face, (000-1), of GaN under Al₂SiO₅; in charge −2, 2.3 Å into the amorphous Al₂SiO₅ from interface 2, the N face, (000-1), of GaN under Al₂SiO₅ (started beside O216)", "note": "In HSE06 these atoms have left their sites in the clean stack, by up to 2.0 Å: in charge −2, Al222. The energies and levels of such a charge include that rearrangement. In HSE06's charge −2 the added atom has pushed one of the stack's own over 2 Å away. The place given is the added atom's, and the trap may lie several Å from it."}, {"member": "in charge 0, 3.1 Å into the amorphous Al₂SiO₅ from interface 2, the N face, (000-1), of GaN under Al₂SiO₅; in charge −2, 3.5 Å into the amorphous Al₂SiO₅ from interface 2, the N face, (000-1), of GaN under Al₂SiO₅ (started beside O180)", "note": "In HSE06's charge −1 and −2 the added atom has pushed one of the stack's own over 2 Å away. The place given is the added atom's, and the trap may lie several Å from it.", "HSE06": 1.9, "HISS": 2.29, "TASK": 1.03}, {"member": "in charge 0, 1.3 Å into the amorphous Al₂SiO₅ from interface 2, the N face, (000-1), of GaN under Al₂SiO₅; in charge −2, 3.0 Å into the amorphous Al₂SiO₅ from interface 2, the N face, (000-1), of GaN under Al₂SiO₅ (started beside O273)", "note": "In HSE06 these atoms have left their sites in the clean stack, by up to 1.8 Å: in charge −2, O264. The energies and levels of such a charge include that rearrangement. In HSE06's charge +2 the added atom has displaced one of the stack's own, which leaves O210 as the interstitial. In HSE06's charge +1 and 0 the added atom has pushed one of the stack's own over 2 Å away. The place given is the added atom's, and the trap may lie several Å from it."}, {"member": "in charge 0, 0.4 Å into the amorphous Al₂SiO₅ from interface 2, the N face, (000-1), of GaN under Al₂SiO₅; in charge −2, 1.2 Å into the amorphous Al₂SiO₅ from interface 2, the N face, (000-1), of GaN under Al₂SiO₅ (started beside O186)", "note": "In HSE06 these atoms have left their sites in the clean stack, by up to 1.6 Å: in charge −1 and −2, Al253. The energies and levels of such a charge include that rearrangement. In HSE06's charge −1 and −2 the stack has rebonded well beyond the defect, and an atom over 5 Å away has moved by over 1 Å. Its energy and levels include that rearrangement. In HSE06's charge 0 and −1 one of the stack's own H atoms has left its bond (N2–H166), which makes another defect. Its energy and levels include that reaction. In HSE06's charge −1 the added atom has pushed one of the stack's own over 2 Å away. The place given is the added atom's, and the trap may lie several Å from it.", "HSE06": 0.68, "HISS": 0.91, "TASK": 0.06, "r²SCAN": 0.03}, {"member": "in charge 0, 0.0 Å into the amorphous Al₂SiO₅ from interface 2, the N face, (000-1), of GaN under Al₂SiO₅; in charge −2, 0.4 Å into the amorphous Al₂SiO₅ from interface 2, the N face, (000-1), of GaN under Al₂SiO₅ (started beside N4)", "note": "In HSE06 these atoms have left their sites in the clean stack, by up to 2.8 Å: in charge +2, N9. The energies and levels of such a charge include that rearrangement. In HSE06's charge +2 the added atom has displaced one of the stack's own, which leaves O242 as the interstitial. ", "HSE06": 2.61, "HISS": 2.98, "r²SCAN": 1.98}, {"member": "in charge 0, 1.3 Å into the GaN from interface 2, the N face, (000-1), of GaN under Al₂SiO₅; in charge −2, 1.7 Å into the GaN from interface 2, the N face, (000-1), of GaN under Al₂SiO₅ (started beside N37)", "note": "In HSE06 these atoms have left their sites in the clean stack, by up to 2.9 Å: in charge +2, N37; in charge −1 and −2, N4. The energies and levels of such a charge include that rearrangement. In HSE06's charge +2 the added atom has pushed one of the stack's own over 2 Å away. The place given is the added atom's, and the trap may lie several Å from it.", "HSE06": 2.6, "HISS": 3.02, "TASK": 2.13, "r²SCAN": 1.96}, {"member": "in charge 0, 5.4 Å into the GaN from interface 2, the N face, (000-1), of GaN under Al₂SiO₅; in charge −2, 5.0 Å into the GaN from interface 2, the N face, (000-1), of GaN under Al₂SiO₅ (started beside N68)", "note": "In HSE06 these atoms have left their sites in the clean stack, by up to 2.6 Å: in charge +2 and +1, N63. The energies and levels of such a charge include that rearrangement. In HSE06's charge +2 and +1 the added atom has pushed one of the stack's own over 2 Å away. The place given is the added atom's, and the trap may lie several Å from it.", "HSE06": 2.87, "HISS": 3.35, "TASK": 2.29, "r²SCAN": 2.19}]}, {"quantity": "the formation energy of charge −1, in eV, with atoms exchanged with their elements and the Fermi level at the valence edge of GaN", "methods_and_checks": ["Plane-wave PAW DFT, with waves that fade out about a cutoff of 510 eV and end at 561, the one k-point (¼, ¼, ¼) and 0.01 eV of Gaussian smearing. The meta-GGA r²SCAN and the screened hybrid HSE06 each relaxed all the atoms, at a fixed lattice. Each cell is a periodic stack of 200 to 350 atoms or so, and a charge's images are corrected for in a model of layered dielectrics. Each charge has the lowest form that a search found near that site with the charge kept at the defect. Where a level lies outside the stack's gap, one of its charges is only metastable, and may lie several eV over a form that gives its carrier to the bands. A layer's band edges are calculated apart, in the same functional on a k-mesh, and lined up by the potential at its inner atoms. They are the bulk material's, and lack a thin layer's confinement, though a monolayer's are those of the lone sheet. A crystal's have r²SCAN's shift from spin–orbit coupling, which nothing else has, and a glass's lie in the tails of its bands. Against 10 measured levels of dangling bonds at Si and SiC under SiO₂, HSE06 was 0.58 eV off on average (28% of the gap). That failed our check, as it did no better between like cases than predicting no change. On Si its +1/0 levels were on average 0.31 eV too low (28%), and its 0/−1 levels 0.13 eV too high (12%). On the hollow site, which was tried afterwards, its +1/0 level was 0.43 eV too low (13%), and its 0/−1 level 0.92 eV too high (28%). Against 46 measured levels of main-group defects in bulk crystals, placed in the middle of such stacks' channels, HSE06 gave a value for 43, and was 0.13 eV off on average (7% of the gap). That missed our marks, but beat predicting no change between like cases. Against 24 measured levels of transition metals placed likewise, HSE06 was 0.18 eV off on average (13% of the gap). That passed our check. Against 9 measured levels in insulators, which are less surely assigned, HSE06 gave a value for 7, and was 0.54 eV off on average (8% of the insulator's calculated gap), mostly too low. That missed our marks, but beat predicting no change between like cases. Against 36 measured valence offsets at insulators, HSE06 was 0.73 eV off on average (36% of their size), mostly too low. That missed our marks, but beat predicting no change between like cases. HSE06's isotropic hyperfine couplings were a median of 22% from 9 measured ones. That missed our marks, but beat predicting no change between like cases."], "members": [{"member": "3.4 Å into the amorphous Al₂SiO₅ from interface 2, the N face, (000-1), of GaN under Al₂SiO₅ (started beside O180)", "note": "In HSE06's charge −1 and −2 the added atom has pushed one of the stack's own over 2 Å away. The place given is the added atom's, and the trap may lie several Å from it.", "HSE06": 2.95, "HISS": 3.16, "r²SCAN": 2.09}, {"member": "2.8 Å into the amorphous Al₂SiO₅ from interface 2, the N face, (000-1), of GaN under Al₂SiO₅ (started beside O273)", "note": "In HSE06 these atoms have left their sites in the clean stack, by up to 1.8 Å: in charge −2, O264. The energies and levels of such a charge include that rearrangement. In HSE06's charge +2 the added atom has displaced one of the stack's own, which leaves O210 as the interstitial. In HSE06's charge +1 and 0 the added atom has pushed one of the stack's own over 2 Å away. The place given is the added atom's, and the trap may lie several Å from it.", "HSE06": 2.54, "HISS": 2.68, "r²SCAN": 1.65}, {"member": "2.6 Å into the amorphous Al₂SiO₅ from interface 2, the N face, (000-1), of GaN under Al₂SiO₅ (started beside O216)", "note": "In HSE06 these atoms have left their sites in the clean stack, by up to 2.0 Å: in charge −2, Al222. The energies and levels of such a charge include that rearrangement. In HSE06's charge −2 the added atom has pushed one of the stack's own over 2 Å away. The place given is the added atom's, and the trap may lie several Å from it.", "HSE06": 2.52, "HISS": 2.77, "r²SCAN": 1.58}, {"member": "1.4 Å into the amorphous Al₂SiO₅ from interface 2, the N face, (000-1), of GaN under Al₂SiO₅ (started beside O186)", "note": "In HSE06 these atoms have left their sites in the clean stack, by up to 1.6 Å: in charge −1 and −2, Al253. The energies and levels of such a charge include that rearrangement. In HSE06's charge −1 and −2 the stack has rebonded well beyond the defect, and an atom over 5 Å away has moved by over 1 Å. Its energy and levels include that rearrangement. In HSE06's charge 0 and −1 one of the stack's own H atoms has left its bond (N2–H166), which makes another defect. Its energy and levels include that reaction. In HSE06's charge −1 the added atom has pushed one of the stack's own over 2 Å away. The place given is the added atom's, and the trap may lie several Å from it.", "HSE06": 1.1, "HISS": 1.16, "r²SCAN": 0.19}, {"member": "0.3 Å into the amorphous Al₂SiO₅ from interface 2, the N face, (000-1), of GaN under Al₂SiO₅ (started beside N4)", "note": "In HSE06 these atoms have left their sites in the clean stack, by up to 2.8 Å: in charge +2, N9. The energies and levels of such a charge include that rearrangement. In HSE06's charge +2 the added atom has displaced one of the stack's own, which leaves O242 as the interstitial. ", "HSE06": 2.74, "HISS": 2.76}, {"member": "1.7 Å into the GaN from interface 2, the N face, (000-1), of GaN under Al₂SiO₅ (started beside N37)", "note": "In HSE06 these atoms have left their sites in the clean stack, by up to 2.9 Å: in charge +2, N37; in charge −1 and −2, N4. The energies and levels of such a charge include that rearrangement. In HSE06's charge +2 the added atom has pushed one of the stack's own over 2 Å away. The place given is the added atom's, and the trap may lie several Å from it."}, {"member": "5.3 Å into the GaN from interface 2, the N face, (000-1), of GaN under Al₂SiO₅ (started beside N68)", "note": "In HSE06 these atoms have left their sites in the clean stack, by up to 2.6 Å: in charge +2 and +1, N63. The energies and levels of such a charge include that rearrangement. In HSE06's charge +2 and +1 the added atom has pushed one of the stack's own over 2 Å away. The place given is the added atom's, and the trap may lie several Å from it.", "HSE06": 5.42, "HISS": 5.88, "r²SCAN": 4.44}]}, {"quantity": "the formation energy of charge +2, in eV, with atoms exchanged with their elements and the Fermi level at the valence edge of GaN", "methods_and_checks": ["Plane-wave PAW DFT, with waves that fade out about a cutoff of 510 eV and end at 561, the one k-point (¼, ¼, ¼) and 0.01 eV of Gaussian smearing. The meta-GGA r²SCAN and the screened hybrid HSE06 each relaxed all the atoms, at a fixed lattice. Each cell is a periodic stack of 200 to 350 atoms or so, and a charge's images are corrected for in a model of layered dielectrics. Each charge has the lowest form that a search found near that site with the charge kept at the defect. Where a level lies outside the stack's gap, one of its charges is only metastable, and may lie several eV over a form that gives its carrier to the bands. A layer's band edges are calculated apart, in the same functional on a k-mesh, and lined up by the potential at its inner atoms. They are the bulk material's, and lack a thin layer's confinement, though a monolayer's are those of the lone sheet. A crystal's have r²SCAN's shift from spin–orbit coupling, which nothing else has, and a glass's lie in the tails of its bands. Against 10 measured levels of dangling bonds at Si and SiC under SiO₂, HSE06 was 0.58 eV off on average (28% of the gap). That failed our check, as it did no better between like cases than predicting no change. On Si its +1/0 levels were on average 0.31 eV too low (28%), and its 0/−1 levels 0.13 eV too high (12%). On the hollow site, which was tried afterwards, its +1/0 level was 0.43 eV too low (13%), and its 0/−1 level 0.92 eV too high (28%). Against 46 measured levels of main-group defects in bulk crystals, placed in the middle of such stacks' channels, HSE06 gave a value for 43, and was 0.13 eV off on average (7% of the gap). That missed our marks, but beat predicting no change between like cases. Against 24 measured levels of transition metals placed likewise, HSE06 was 0.18 eV off on average (13% of the gap). That passed our check. Against 9 measured levels in insulators, which are less surely assigned, HSE06 gave a value for 7, and was 0.54 eV off on average (8% of the insulator's calculated gap), mostly too low. That missed our marks, but beat predicting no change between like cases. Against 36 measured valence offsets at insulators, HSE06 was 0.73 eV off on average (36% of their size), mostly too low. That missed our marks, but beat predicting no change between like cases. HSE06's isotropic hyperfine couplings were a median of 22% from 9 measured ones. That missed our marks, but beat predicting no change between like cases."], "members": [{"member": "1.1 Å into the amorphous Al₂SiO₅ from interface 2, the N face, (000-1), of GaN under Al₂SiO₅ (started beside N4)", "note": "In HSE06 these atoms have left their sites in the clean stack, by up to 2.8 Å: in charge +2, N9. The energies and levels of such a charge include that rearrangement. In HSE06's charge +2 the added atom has displaced one of the stack's own, which leaves O242 as the interstitial. ", "HSE06": -3.24, "HISS": -4.05, "r²SCAN": -2.16}, {"member": "0.1 Å into the GaN from interface 2, the N face, (000-1), of GaN under Al₂SiO₅ (started beside O273)", "note": "In HSE06 these atoms have left their sites in the clean stack, by up to 1.8 Å: in charge −2, O264. The energies and levels of such a charge include that rearrangement. In HSE06's charge +2 the added atom has displaced one of the stack's own, which leaves O210 as the interstitial. In HSE06's charge +1 and 0 the added atom has pushed one of the stack's own over 2 Å away. The place given is the added atom's, and the trap may lie several Å from it.", "HSE06": 0.21, "HISS": -0.61}, {"member": "3.6 Å into the GaN from interface 2, the N face, (000-1), of GaN under Al₂SiO₅ (started beside N37)", "note": "In HSE06 these atoms have left their sites in the clean stack, by up to 2.9 Å: in charge +2, N37; in charge −1 and −2, N4. The energies and levels of such a charge include that rearrangement. In HSE06's charge +2 the added atom has pushed one of the stack's own over 2 Å away. The place given is the added atom's, and the trap may lie several Å from it.", "HSE06": -2.07, "HISS": -3.08}, {"member": "6.0 Å into the GaN from interface 2, the N face, (000-1), of GaN under Al₂SiO₅ (started beside N68)", "note": "In HSE06 these atoms have left their sites in the clean stack, by up to 2.6 Å: in charge +2 and +1, N63. The energies and levels of such a charge include that rearrangement. In HSE06's charge +2 and +1 the added atom has pushed one of the stack's own over 2 Å away. The place given is the added atom's, and the trap may lie several Å from it.", "HSE06": -1.25, "HISS": -2.15, "r²SCAN": -0.36}]}, {"quantity": "the level +2/+1, in eV over the valence edge of GaN", "methods_and_checks": ["Plane-wave PAW DFT, with waves that fade out about a cutoff of 510 eV and end at 561, the one k-point (¼, ¼, ¼) and 0.01 eV of Gaussian smearing. The meta-GGA r²SCAN and the screened hybrid HSE06 each relaxed all the atoms, at a fixed lattice. Each cell is a periodic stack of 200 to 350 atoms or so, and a charge's images are corrected for in a model of layered dielectrics. Each charge has the lowest form that a search found near that site with the charge kept at the defect. Where a level lies outside the stack's gap, one of its charges is only metastable, and may lie several eV over a form that gives its carrier to the bands. A layer's band edges are calculated apart, in the same functional on a k-mesh, and lined up by the potential at its inner atoms. They are the bulk material's, and lack a thin layer's confinement, though a monolayer's are those of the lone sheet. A crystal's have r²SCAN's shift from spin–orbit coupling, which nothing else has, and a glass's lie in the tails of its bands. Against 10 measured levels of dangling bonds at Si and SiC under SiO₂, HSE06 was 0.58 eV off on average (28% of the gap). That failed our check, as it did no better between like cases than predicting no change. On Si its +1/0 levels were on average 0.31 eV too low (28%), and its 0/−1 levels 0.13 eV too high (12%). On the hollow site, which was tried afterwards, its +1/0 level was 0.43 eV too low (13%), and its 0/−1 level 0.92 eV too high (28%). Against 46 measured levels of main-group defects in bulk crystals, placed in the middle of such stacks' channels, HSE06 gave a value for 43, and was 0.13 eV off on average (7% of the gap). That missed our marks, but beat predicting no change between like cases. Against 24 measured levels of transition metals placed likewise, HSE06 was 0.18 eV off on average (13% of the gap). That passed our check. Against 9 measured levels in insulators, which are less surely assigned, HSE06 gave a value for 7, and was 0.54 eV off on average (8% of the insulator's calculated gap), mostly too low. That missed our marks, but beat predicting no change between like cases. Against 36 measured valence offsets at insulators, HSE06 was 0.73 eV off on average (36% of their size), mostly too low. That missed our marks, but beat predicting no change between like cases. HSE06's isotropic hyperfine couplings were a median of 22% from 9 measured ones. That missed our marks, but beat predicting no change between like cases."], "members": [{"member": "in charge +2, 0.1 Å into the GaN from interface 2, the N face, (000-1), of GaN under Al₂SiO₅; in charge +1, 1.4 Å into the amorphous Al₂SiO₅ from interface 2, the N face, (000-1), of GaN under Al₂SiO₅ (started beside O273)", "note": "In HSE06 these atoms have left their sites in the clean stack, by up to 1.8 Å: in charge −2, O264. The energies and levels of such a charge include that rearrangement. In HSE06's charge +2 the added atom has displaced one of the stack's own, which leaves O210 as the interstitial. In HSE06's charge +1 and 0 the added atom has pushed one of the stack's own over 2 Å away. The place given is the added atom's, and the trap may lie several Å from it.", "HSE06": -0.59, "HISS": -0.32, "TASK": -0.91}, {"member": "in charge +2, 1.1 Å into the amorphous Al₂SiO₅ from interface 2, the N face, (000-1), of GaN under Al₂SiO₅; in charge +1, 1.2 Å into the GaN from interface 2, the N face, (000-1), of GaN under Al₂SiO₅ (started beside N4)", "note": "In HSE06 these two charges are never the lowest together. In HSE06 these atoms have left their sites in the clean stack, by up to 2.8 Å: in charge +2, N9. The energies and levels of such a charge include that rearrangement. In HSE06's charge +2 the added atom has displaced one of the stack's own, which leaves O242 as the interstitial. ", "HSE06": 2.81, "HISS": 2.95, "TASK": 2.52, "r²SCAN": 2.15}, {"member": "in charge +2, 3.6 Å into the GaN from interface 2, the N face, (000-1), of GaN under Al₂SiO₅; in charge +1, 1.2 Å into the GaN from interface 2, the N face, (000-1), of GaN under Al₂SiO₅ (started beside N37)", "note": "In HSE06 these two charges are never the lowest together. In HSE06 these atoms have left their sites in the clean stack, by up to 2.9 Å: in charge +2, N37; in charge −1 and −2, N4. The energies and levels of such a charge include that rearrangement. In HSE06's charge +2 the added atom has pushed one of the stack's own over 2 Å away. The place given is the added atom's, and the trap may lie several Å from it.", "HSE06": 1.64, "HISS": 1.97, "TASK": 1.34, "r²SCAN": 1.14}, {"member": "in charge +2, 6.0 Å into the GaN from interface 2, the N face, (000-1), of GaN under Al₂SiO₅; in charge +1, 6.0 Å into the GaN from interface 2, the N face, (000-1), of GaN under Al₂SiO₅ (started beside N68)", "note": "In HSE06 these atoms have left their sites in the clean stack, by up to 2.6 Å: in charge +2 and +1, N63. The energies and levels of such a charge include that rearrangement. In HSE06's charge +2 and +1 the added atom has pushed one of the stack's own over 2 Å away. The place given is the added atom's, and the trap may lie several Å from it.", "HSE06": 1.49, "HISS": 1.85, "TASK": 1.16, "r²SCAN": 0.97}], "agreement": {"margin": 0.05, "HISS against HSE06": {"on_each_member's_sign": {"agree": 4, "disagree": 0}, "on_each_pair's_order": {"agree": 6, "disagree": 0}, "mean_difference": 0.275, "mean_absolute_difference_as_percent_of_the_mean_size": 16.8, "mean_absolute_difference_in_changes_between_members_as_percent_of_their_mean_size": 7.0}, "TASK against HSE06": {"on_each_member's_sign": {"agree": 4, "disagree": 0}, "on_each_pair's_order": {"agree": 6, "disagree": 0}, "mean_absolute_difference_as_percent_of_the_mean_size": 19.0, "mean_absolute_difference_in_changes_between_members_as_percent_of_their_mean_size": 1.4}, "r²SCAN against HSE06": {"on_each_member's_sign": {"agree": 3, "disagree": 0}, "on_each_pair's_order": {"agree": 3, "disagree": 0}, "mean_absolute_difference_as_percent_of_the_mean_size": 28.3, "mean_absolute_difference_in_changes_between_members_as_percent_of_their_mean_size": 12.1}}}, {"quantity": "the level +2/0, in eV over the valence edge of GaN", "methods_and_checks": ["Plane-wave PAW DFT, with waves that fade out about a cutoff of 510 eV and end at 561, the one k-point (¼, ¼, ¼) and 0.01 eV of Gaussian smearing. The meta-GGA r²SCAN and the screened hybrid HSE06 each relaxed all the atoms, at a fixed lattice. Each cell is a periodic stack of 200 to 350 atoms or so, and a charge's images are corrected for in a model of layered dielectrics. Each charge has the lowest form that a search found near that site with the charge kept at the defect. Where a level lies outside the stack's gap, one of its charges is only metastable, and may lie several eV over a form that gives its carrier to the bands. A layer's band edges are calculated apart, in the same functional on a k-mesh, and lined up by the potential at its inner atoms. They are the bulk material's, and lack a thin layer's confinement, though a monolayer's are those of the lone sheet. A crystal's have r²SCAN's shift from spin–orbit coupling, which nothing else has, and a glass's lie in the tails of its bands. Against 10 measured levels of dangling bonds at Si and SiC under SiO₂, HSE06 was 0.58 eV off on average (28% of the gap). That failed our check, as it did no better between like cases than predicting no change. On Si its +1/0 levels were on average 0.31 eV too low (28%), and its 0/−1 levels 0.13 eV too high (12%). On the hollow site, which was tried afterwards, its +1/0 level was 0.43 eV too low (13%), and its 0/−1 level 0.92 eV too high (28%). Against 46 measured levels of main-group defects in bulk crystals, placed in the middle of such stacks' channels, HSE06 gave a value for 43, and was 0.13 eV off on average (7% of the gap). That missed our marks, but beat predicting no change between like cases. Against 24 measured levels of transition metals placed likewise, HSE06 was 0.18 eV off on average (13% of the gap). That passed our check. Against 9 measured levels in insulators, which are less surely assigned, HSE06 gave a value for 7, and was 0.54 eV off on average (8% of the insulator's calculated gap), mostly too low. That missed our marks, but beat predicting no change between like cases. Against 36 measured valence offsets at insulators, HSE06 was 0.73 eV off on average (36% of their size), mostly too low. That missed our marks, but beat predicting no change between like cases. HSE06's isotropic hyperfine couplings were a median of 22% from 9 measured ones. That missed our marks, but beat predicting no change between like cases."], "members": [{"member": "in charge +2, 1.1 Å into the amorphous Al₂SiO₅ from interface 2, the N face, (000-1), of GaN under Al₂SiO₅; in charge 0, 0.0 Å into the amorphous Al₂SiO₅ from interface 2, the N face, (000-1), of GaN under Al₂SiO₅ (started beside N4)", "note": "In HSE06 these atoms have left their sites in the clean stack, by up to 2.8 Å: in charge +2, N9. The energies and levels of such a charge include that rearrangement. In HSE06's charge +2 the added atom has displaced one of the stack's own, which leaves O242 as the interstitial. ", "HSE06": 1.52, "TASK": 1.1, "r²SCAN": 0.93}, {"member": "in charge +2, 3.6 Å into the GaN from interface 2, the N face, (000-1), of GaN under Al₂SiO₅; in charge 0, 1.3 Å into the GaN from interface 2, the N face, (000-1), of GaN under Al₂SiO₅ (started beside N37)", "note": "In HSE06 these atoms have left their sites in the clean stack, by up to 2.9 Å: in charge +2, N37; in charge −1 and −2, N4. The energies and levels of such a charge include that rearrangement. In HSE06's charge +2 the added atom has pushed one of the stack's own over 2 Å away. The place given is the added atom's, and the trap may lie several Å from it.", "r²SCAN": 0.9}]}]}